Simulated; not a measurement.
{"formula": "FePd5Cu2", "space_group": "Fmm2", "property": "electric field gradients and quadrupole couplings", "method": {"name": "r²SCAN", "program": "our DFT code", "known_error": "In our tests on 74 crystals, none a known magnet or with a U, 83 quadrupole couplings lay typically 10% from the measured ones, but small ones can be far off, and in four salts with nearly degenerate d orbitals Fe's Mössbauer splittings were mostly 1.6 to 3 times too large."}, "notes": ["The gradients are for atoms at rest. Vzz is the tensor's principal value of largest size. A coupling is the size of eQVzz/h, for the isotope's tabulated quadrupole moment Q (Stone, IAEA, INDC(NDS)-0833, 2021). A site's number counts its element's sites in the structure's order.", "The gradients are those of the magnetic state, whose order, uneven filling of the orbitals or slight distortion can give a site a gradient or an asymmetry that the structure's symmetry forbids. Where it makes a site's atoms differ, the largest is given. An NQR line leaves out the hyperfine field of that order, which would split it.", "The remaining notes are on the crystal's structure and ground state.", "r²SCAN puts the magnetic metals Cr, Fe and Co too low in energy beside many of their compounds, so one that has been made can seem unstable, most of all where that element is among its competing phases.", "r²SCAN can give a metal moments that are too large, or that the real one lacks, and can choose the wrong order."], "caution": "Some of these results are doubtful; see the notes after them.", "structure": {"cell": {"a": 5.543, "b": 8.827, "c": 9.107}, "sites": [["Fe", "4a", 0, 0, 0], ["Pd", "4a", 0, 0, 0.4983], ["Pd", "8b", 0.25, 0.25, 0.0618], ["Pd", "8d", 0.2498, 0, 0.7524], ["Cu", "8c", 0, 0.25, 0.3138]], "relaxed_in": "r²SCAN", "starting_structure": "a calculated one from the Alexandria database"}, "values": {"sites": {"Fe": {"Vzz_1e21_V_per_m2": -0.63, "asymmetry": 0.8}, "Pd1": {"Vzz_1e21_V_per_m2": 2.95, "asymmetry": 0.17, "isotope": "105Pd", "quadrupole_coupling_size_MHz": 47.1, "highest_NQR_line_MHz": 14.0}, "Pd2": {"Vzz_1e21_V_per_m2": 4.3, "asymmetry": 0.73, "isotope": "105Pd", "quadrupole_coupling_size_MHz": 68.6, "highest_NQR_line_MHz": 19.0}, "Pd3": {"Vzz_1e21_V_per_m2": 3.92, "asymmetry": 0.55, "isotope": "105Pd", "quadrupole_coupling_size_MHz": 62.6, "highest_NQR_line_MHz": 17.9}, "Cu": {"Vzz_1e21_V_per_m2": -0.99, "asymmetry": 0.97, "Vzz_axis": "towards a neighbouring Pd", "isotope": "63Cu", "quadrupole_coupling_size_MHz": 5.24, "highest_NQR_line_MHz": 3.0}}}, "ground_state": {"method": "r²SCAN", "program": "our DFT code", "energy_above_hull_meV_per_atom": 66, "magnetic_order": "ferromagnetic"}, "notes_on_the_results": {"notes": ["By Löwdin's projections, Cu's d orbitals hold 9.78 electrons, and dxy + dx²−y² − (dxz + dyz)/2 − dz² is −0.01, with z along the axis of Vzz. These counts move charge from anions to cations, so they compare only between sites with like neighbours, and to about 0.03 electron. A positive imbalance makes Vzz more positive, but uneven p orbitals, which aren't counted, often outweigh it.", "The gradient at Pd1, Pd2 and Pd3 is what is left of large parts that cancel. In our repeats of gradients over 0.3 × 10²¹ V/m² that passed our other checks, our DFT code's and VASP's sizes differed by over a quarter at 3 of 36 sites of Pd and 12 of 55 of Pt.", "At Fe, Pd1, Pd2 and Pd3, a coarser mesh of k-points may change the gradient by up to a quarter, or by 0.04 × 10²¹ V/m² where it is small.", "Where the asymmetry is near 1, Vzz's sign and axis say little.", "The remaining notes are on the crystal's structure and ground state.", "The crystal's relaxation began in space group Cm with 8 atoms in the primitive cell, and ended within 0.03 Å of the higher symmetry of space group Fmm2."]}, "run_times": {"this_property": ["Our DFT code, r²SCAN single point with electric field gradients, 2 runs (8 atoms, spin-polarised): 2.6 min (12×12×12 k-mesh) and 6.3 min (16×16×16 k-mesh) on 16 vCPUs (AMD EPYC).", "Our DFT code, r²SCAN single point (8 atoms, 768 k-points, spin-polarised): 1.7 min on 16 vCPUs (AMD EPYC).", "Together these used 2.8 vCPU-hours."]}}